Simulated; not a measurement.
{"formula": "Mn5Co2", "space_group": "R-3m", "property": "orbital make-up of the electronic states", "method": {"name": "r²SCAN, with Löwdin's projections of the states", "program": "our DFT code", "known_error": "In our tests on 61 crystals, our DFT code and VASP agreed within 0.05 eV on a centre and 1 point on a share nine times in ten, but another choice of orbitals often changes a share by 10 to 60% of itself, and typically moves a centre by 0.1 eV, or by 0.3 for an early metal's d and 0.7 for a metal's p."}, "notes": ["Our DFT code projects the states on free atoms' orbitals, made orthogonal by Löwdin's method, and our own script averages over energy, so counts and shares are approximate.", "A shell's centre is the mean energy of the middle 80% of its filled states, over all its element's atoms, and its marks are the means around their 10% and 90% points. Its count includes its share of the bonds, so a formally empty shell has one too.", "Energies are from the Fermi level, and states are counted down to −12 eV. A shell may have gaps between its marks, so its centre is a mean and needn't be a level. Weight in a distant band can pull a mark far out, and the centre too.", "Densities of states are of both spins, and are converged to about 5%, except beside narrow peaks and in dips. Those at the Fermi level are averaged over about 0.1 eV, so beside a steep edge they take in its tail.", "The rest of the states lies in shells that aren't named, such as most elements' outer s, or in no orbital, as between the atoms. Most metals' empty p shells aren't projected on, so their neighbours' counts and shares take in part of that weight.", "The remaining notes are on the crystal's structure and ground state.", "r²SCAN puts the magnetic metals Cr, Fe and Co too low in energy beside many of their compounds, so one that has been made can seem unstable, most of all where that element is among its competing phases.", "r²SCAN can give a metal moments that are too large, or that the real one lacks, and can choose the wrong order.", "r²SCAN's large moments on Mn made several metals' volumes over 5% too large in our tests."], "caution": "The crystal's structure or ground state is in some doubt; see the notes after the results.", "structure": {"cell": {"a": 4.172, "c": 17.743}, "sites": [["Mn", "3a", 0, 0, 0], ["Mn", "6c", 0, 0, 0.1412], ["Mn", "6c", 0, 0, 0.4236], ["Co", "6c", 0, 0, 0.2836]], "relaxed_in": "r²SCAN", "starting_structure": "a calculated one from the Alexandria database"}, "values": {"filled_shells": {"Mn 3d": {"electrons_per_atom": 5.7, "centre_eV": -2.98, "lower_mark_eV": -4.5, "upper_mark_eV": -1.0}, "Co 3d": {"electrons_per_atom": 7.9, "centre_eV": -2.07, "lower_mark_eV": -4.1, "upper_mark_eV": -0.9}}, "states_at_the_fermi_level_per_eV_per_atom": 0.49, "mean_states_per_eV_per_atom_in_ranges_from_the_fermi_level": {"−1.5 to 0 eV": 1.1, "−0.3 to 0 eV": 0.48, "0 to 0.3 eV": 0.48, "0 to 1.5 eV": 0.72}, "shares_at_the_fermi_level_percent": {"Mn 3d": 54, "Co 3d": 10, "the rest": 35}, "states_at_the_fermi_level_per_eV_per_atom_of_its_element": {"Mn 3d": 0.37, "Co 3d": 0.18}}, "ground_state": {"method": "r²SCAN", "program": "our DFT code", "energy_above_hull_meV_per_atom": 65, "magnetic_order": "antiferromagnetic"}, "notes_on_the_results": {"notes": ["Within 1.5 eV of the Fermi level the density of states, per eV and atom and averaged over about 0.1 eV, is highest (1.98) at the lower end of that range. Within 1.5 eV of the Fermi level it is lowest (0.44) at −0.20 eV.", "The remaining notes are on the crystal's structure and ground state.", "The crystal's relaxation moved far from the starting structure.", "The crystal's relaxation began in space group C2/c with 14 atoms in the primitive cell, and ended within 0.03 Å of the higher symmetry of space group R-3m."]}, "run_times": {"this_property": ["Our DFT code, r²SCAN single point with density of states (28 atoms, 135 k-points, 960-point k-mesh for the density of states, spin-polarised): 3.7 min on 16 vCPUs (AMD EPYC)."]}}